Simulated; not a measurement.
{"formula": "Ba3Te2Se", "space_group": "P-3m1", "property": "Seebeck coefficient against doping and temperature", "of": {"carriers": "holes"}, "method": {"name": "Boltzmann equation at a constant relaxation time, on HSE06's bands with spin–orbit coupling, as our own script fitted them to its levels and r²SCAN's", "program": "The DFT code and BoltzTraP2 26.3.1", "known_error": "In our only tests with gaps over 1 eV in r²SCAN, on three oxides and TiCoSb, whose gaps reach 2.2 eV, it fell short of all 14 measured coefficients, typically by a third. Our checks add no k-points between the lines that a note describes, so a value can occasionally be off by several times what they show, above all where many bands cross near an edge, as in a supercell."}, "notes": ["Each mass is that of one parabolic band with as many holes and the same conductivity or Seebeck coefficient.", "The values without an axis are for grains of all orientations side by side.", "While one sign of carrier conducts, the coefficient depends on how the relaxation time changes with energy, and not on its length. The second set of values has scattering in proportion to the density of states, which in doped crystals missed measurements by more, nearly always falling short, and sometimes had the wrong sign.", "Doping only moves the Fermi level in the static crystal's bands, which is crude at 10²¹ per cm³. Phonon drag and polarons are left out, and whether the crystal can be so doped or so heated isn't calculated.", "The remaining notes are on the crystal's structure and ground state.", "The gap in r²SCAN+rVV10 is typically 20 to 30% too narrow, by our tests.", "With spin–orbit coupling a gap in r²SCAN+rVV10 is usually too narrow, so it needn't be nearer the real one than the gap without."], "structure": {"cell": {"a": 4.859, "c": 11.935}, "sites": [["Ba", "1a", 0, 0, 0], ["Ba", "2d", "1/3", "2/3", 0.3464], ["Te", "2d", "1/3", "2/3", 0.8269], ["Se", "1b", 0, 0, 0.5]], "relaxed_in": "r²SCAN+rVV10", "starting_structure": "a calculated one from the Open Quantum Materials Database"}, "values": {"net_doping_per_cm3": [1e+18, 1e+19, 1e+20, 1e+21], "seebeck_coefficient_microvolt_per_K": {"300 K": [428, 242, 114, 34], "600 K": [562, 368, 194, 75], "900 K": [638, 441, 254, 109]}, "seebeck_coefficient_with_scattering_by_density_of_states_microvolt_per_K": {"300 K": [345, 159, 44, -1], "600 K": [460, 266, 103, 8], "900 K": [534, 338, 156, 28]}, "seebeck_coefficient_by_axis_microvolt_per_K": {"a": {"300 K": [425, 239, 114, 35], "600 K": [564, 369, 197, 79], "900 K": [643, 446, 260, 115]}, "c": {"300 K": [440, 254, 115, 30], "600 K": [559, 363, 182, 60], "900 K": [622, 424, 234, 86]}}, "conductivity_over_relaxation_time_1e18_per_ohm_m_s": {"300 K": [0.047, 0.45, 3.7, 24], "600 K": [0.037, 0.37, 3.4, 23], "900 K": [0.031, 0.31, 2.9, 21]}, "conductivity_over_relaxation_time_by_axis_1e18_per_ohm_m_s": {"a": {"300 K": [0.054, 0.51, 4.2, 30], "600 K": [0.042, 0.42, 3.8, 28], "900 K": [0.036, 0.35, 3.4, 26]}, "c": {"300 K": [0.032, 0.32, 2.9, 14], "600 K": [0.027, 0.27, 2.5, 13], "900 K": [0.021, 0.21, 2.0, 12]}}, "undoped_seebeck_coefficient_microvolt_per_K": {"900 K": -522}, "undoped_seebeck_coefficient_with_scattering_by_density_of_states_microvolt_per_K": {"900 K": -448}, "undoped_seebeck_coefficient_by_axis_microvolt_per_K": {"a": {"900 K": -439}, "c": {"900 K": -720}}, "undoped_conductivity_over_relaxation_time_1e18_per_ohm_m_s": {"900 K": 2e-05}, "undoped_conductivity_over_relaxation_time_by_axis_1e18_per_ohm_m_s": {"a": {"900 K": 2.1e-05}, "c": {"900 K": 1.7e-05}}, "undoped_carriers_of_each_sign_per_cm3": {"900 K": 200000000000000.0}, "fermi_level_below_the_valence_band_top_eV": {"300 K": [-0.06, 0.01, 0.1, 0.32], "600 K": [-0.19, -0.07, 0.07, 0.3], "900 K": [-0.36, -0.18, 0.01, 0.27]}, "conductivity_mass_in_electron_masses": {"300 K": [0.6, 0.63, 0.75, 1.2], "600 K": [0.76, 0.77, 0.84, 1.2], "900 K": [0.92, 0.92, 0.97, 1.3]}, "seebeck_mass_in_electron_masses": {"300 K": [0.6, 0.64, 0.91, 1.1], "600 K": [0.85, 0.87, 0.98, 1.3], "900 K": [1.0, 1.0, 1.1, 1.3]}, "highest_power_factor_over_relaxation_time_1e10_W_per_m_K2_s": {"300 K": 5.2, "600 K": 14, "900 K": 26}, "doping_at_that_power_factor_per_cm3": {"300 K": 2e+20, "600 K": 3e+20, "900 K": 6e+20}, "seebeck_coefficient_at_that_power_factor_microvolt_per_K": {"300 K": 92, "600 K": 130, "900 K": 134}, "with_a_coefficient_of_at_least_100_microvolt_per_K": {"highest_power_factor_over_relaxation_time_1e10_W_per_m_K2_s": {"300 K": 5.1}, "doping_at_that_power_factor_per_cm3": {"300 K": 1e+20}, "seebeck_coefficient_at_that_power_factor_microvolt_per_K": {"300 K": 102}}, "gap_of_these_bands_eV": 2.06}, "ground_state": {"method": "r²SCAN+rVV10", "program": "dft", "energy_above_hull_meV_per_atom": 11, "magnetic_order": "none"}, "notes_on_the_results": {"notes": ["The bands are r²SCAN's, corrected by a fit to HSE06's own levels at 37 k-points. Near the edges the fit misses a point that is left out of it by about 1 meV, on average.", "The bands have a gap of 2.06 eV, against a gap of 1.74 eV in r²SCAN with spin–orbit coupling.", "Within 0.3 eV of their top, the valence bands have maxima at Γ (one valley) and at Γ (one valley, 0.10 eV lower).", "The sums count the calculated bands' states within 1.2 eV of the band edges, with BoltzTraP2's limit on the Fermi function's argument (fd._FD_XMAX) set to 60. For the second set, our script finds the mean squared velocity at each energy in bins of 0.005 meV, on up to eight randomly shifted k-meshes.", "BoltzTraP2 interpolated the bands from 469 k-points that symmetry leaves distinct, and misses further points near the edges by about 1 meV. The crystal's lattice planes lie up to 11.9 Å apart, so each k-point near a band edge was put on a line of 12 across the zone, at right angles to those planes. As a check, the sums were repeated with lines of half as many, and with a Fourier series that is smoother from one line to the next, each time with other random shifts. That changes the given tables of Seebeck coefficients and conductivities by 2% or less, with a coefficient's size taken as at least 86 μV/K and at most 500.", "The undoped values hang on the gap, and the coefficient above all on the assumption that electrons and holes have the same relaxation time. At 900 K they hold only for a perfect crystal, since a real one's defects can outnumber so few carriers. At 300 and 600 K so few carriers cross the gap that they aren't given.", "The highest power factor is sought among the dopings of 10¹⁷ to 10²¹ per cm³ that give the coefficient the carriers' own sign, and leave the Fermi level within 0.5 eV of the gap. At 300 K its coefficient is under 100 μV/K in size, so the carriers' own conduction of heat would leave a poor thermoelectric."]}, "run_times": {"this_property": ["r²SCAN single point, 2 runs (6 atoms): 7 s (50 k-points) and 10 s (243 k-points) on 4 vCPUs (AMD EPYC).", "r²SCAN single point with band energies, 2 runs (6 atoms, 50 k-points): 10 s (bands at 20 k-points) and 14 s (bands at 52 k-points) on 4 vCPUs (AMD EPYC).", "r²SCAN+SOC single point with band energies, 3 runs (6 atoms, 50 k-points): from 11 s (bands at 31 k-points) to 23 s (bands at 83 k-points) on 16 vCPUs, summing to 57 s.", "r²SCAN+SOC single point with band energies, 2 runs (6 atoms, 50 k-points): 8 s (bands at 7 k-points) and 13 s (bands at 4 k-points) on 4 vCPUs.", "Gaussian-process model of a hybrid's correction to the bands, 3 runs: 1 s each on 4 vCPUs (Intel Xeon), summing to 3 s.", "HSE06+SOC single point with band energies, 2 runs (6 atoms, 36 k-points, light settings): 88 s (bands at 12 k-points) and 97 s (bands at 18 k-points) on 16 vCPUs (AMD EPYC).", "r²SCAN+SOC single point with band energies, 2 runs (6 atoms, 50 k-points): 29 s (bands at 146 k-points) and 67 s (bands at 145 k-points) on 16 vCPUs (Intel Xeon).", "BoltzTraP2, band interpolation and Boltzmann transport, 3 runs (6 atoms, 7 bands): from 10 s (469 irreducible k-points) to 12 s (364 irreducible k-points) on 4 vCPUs (AMD EPYC), summing to 33 s.", "BoltzTraP2, band interpolation and search for valleys (6 atoms, 7 bands, 184 irreducible k-points): 4 s on 4 vCPUs (AMD EPYC).", "Together these used 97 vCPU-minutes."]}}